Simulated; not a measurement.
{"formula": "Sr2Ir4GeSb3", "space_group": "P-4m2", "property": "Mössbauer parameters", "of": {"nucleus": "193Ir"}, "method": {"name": "r²SCAN", "program": "dft", "known_error": "These runs use's own PAW data, which differ from the ground state's."}, "notes": ["Spin–orbit coupling is left out, which can move the gradients at and beside Ir and Sb. In our tests it moved some heavy elements' by next to nothing, and Bi's in Bi₂Se₃ by over half."], "structure": {"cell": {"a": 4.439, "c": 10.755}, "sites": [["Sr", "2g", 0, 0.5, 0.2577], ["Ir", "1a", 0, 0, 0], ["Ir", "1b", 0.5, 0.5, 0], ["Ir", "2g", 0, 0.5, 0.6208], ["Ge", "1c", 0.5, 0.5, 0.5], ["Sb", "1d", 0, 0, 0.5], ["Sb", "2g", 0, 0.5, 0.8635]], "relaxed_in": "r²SCAN", "starting_structure": "a calculated one from the Alexandria database"}, "values": {"sites": {"Ir1": {"isomer_shift_mm_per_s": -1.23, "quadrupole_splitting_mm_per_s": -1.13, "Vzz_1e21_V_per_m2": -7.31, "asymmetry": 0, "Vzz_axis": "along c"}, "Ir2": {"isomer_shift_mm_per_s": -1.22, "quadrupole_splitting_mm_per_s": -0.97, "Vzz_1e21_V_per_m2": -6.29, "asymmetry": 0, "Vzz_axis": "along c"}, "Ir3": {"isomer_shift_mm_per_s": 0.22, "quadrupole_splitting_mm_per_s": 1.6, "Vzz_1e21_V_per_m2": 10.4, "asymmetry": 0.04, "Vzz_axis": "at right angles to c"}}, "mean_isomer_shift_mm_per_s": -0.5}, "ground_state": {"method": "r²SCAN", "program": "dft", "energy_above_hull_meV_per_atom": 44, "magnetic_order": "none"}, "notes_on_the_results": {"notes": ["The parameters are for atoms at rest. Velocities are for the γ ray of 73 keV. The splitting has the sign of eQVzz, for the ground level's tabulated quadrupole moment Q of +751 mb (Stone, IAEA, INDC(NDS)-0833, 2021). A site's number counts its element's sites in the structure's order.", "By Löwdin's projections in the DFT code, Ir1's d orbitals hold 8.21 electrons, and dxy + dx²−y² − (dxz + dyz)/2 − dz² is −0.19, with z along the axis of Vzz; Ir2's d orbitals hold 8.20 electrons, and dxy + dx²−y² − (dxz + dyz)/2 − dz² is −0.18, with z along the axis of Vzz; Ir3's d orbitals hold 8.24 electrons, and dxy + dx²−y² − (dxz + dyz)/2 − dz² is +0.08, with z along the axis of Vzz. These counts move charge from anions to cations, so they compare only between sites with like neighbours, and to about 0.03 electron. A positive imbalance makes Vzz more positive, but uneven p orbitals, which aren't counted, often outweigh it.", "The isomer shift is against Ir metal, from the density at the nucleus by a straight line that is fitted to the measured shifts of 7 sites. So few sites make the known error itself unsure, and five of them are complex ions, which we calculated in salts of our own choice."]}, "run_times": {"this_property": ["r²SCAN single point with electric field gradients (10 atoms, 1,960 k-points): 3.1 min on 4 vCPUs (Intel Xeon).", "r²SCAN single point with electric field gradients on a coarser k-mesh as a check (10 atoms, 864 k-points): 92 s on 4 vCPUs (Intel Xeon).", "r²SCAN single point (10 atoms, 384 k-points): 41 s on 4 vCPUs (AMD EPYC).", "Together these used 21 vCPU-minutes."]}}